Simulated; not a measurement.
{"formula": "Na3Fe(AsO4)(BO3)", "space_group": "P2_1/m", "property": "altermagnetism and spin splitting", "method": {"name": "r²SCAN+U (U = 2.5 eV on Fe)", "program": "dft", "known_error": "Its classing of a given order agreed with a second analysis for all 137 antiferromagnets in our tests, so it is as sure as the calculated order and structure."}, "notes": ["The remaining notes are on the crystal's structure and ground state.", "In our tests on oxides, the gap in r²SCAN with a U missed measured ones by 0.5 eV on average, and was about as often too wide as too narrow.", "r²SCAN+U can choose the wrong magnetic order, or give one to a crystal that really has none."], "values": {"is_altermagnet": false, "largest_spin_moment_within_a_sphere_μB": 3.98}, "structure": {"cell": {"a": 5.257, "b": 6.745, "c": 8.98, "beta": 91.07}, "sites": [["Na", "2e", 0.2427, 0.25, 0.0732], ["Na", "4f", 0.2448, 0.0022, 0.7572], ["Fe", "2e", 0.7761, 0.25, 0.6698], ["B", "2e", 0.728, 0.25, 0.9384], ["As", "2e", 0.2884, 0.25, 0.4235], ["O", "2e", 0.1331, 0.25, 0.585], ["O", "2e", 0.5277, 0.25, 0.8328], ["O", "2e", 0.6059, 0.25, 0.4646], ["O", "2e", 0.6937, 0.25, 0.0857], ["O", "2e", 0.9642, 0.25, 0.8704], ["O", "4f", 0.2149, 0.0543, 0.3139]], "relaxed_in": "r²SCAN+U (U = 2.5 eV on Fe)", "starting_structure": "a calculated one from the Materials Project"}, "ground_state": {"method": "r²SCAN+U", "program": "dft", "energy_above_hull_meV_per_atom": 27, "magnetic_order": "antiferromagnetic"}, "notes_on_the_results": {"notes": ["In the calculated order, spins are opposed in half of the Fe–Fe pairs at 5.15 Å and in none at 5.26 Å. The real crystal's pattern can be another.", "It isn't an altermagnet, since a translation takes one spin's atoms to the other's, which makes the two spins' bands the same at every k-point. None of the orders that were searched is one."]}}